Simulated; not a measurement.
{"formula": "BaLa2PtO5", "space_group": "P4/mbm", "property": "quasiparticle band gap", "method": {"name": "G₀W₀ from r²SCAN, without phonons or spin–orbit coupling, but for the values that name the coupling", "program": "dft", "known_error": "In our tests on nine compounds of Fe, Co, Ni, Ru or Pt without moments, whose gaps are under 3 eV, G₀W₀ from r²SCAN missed the measured gap by 0.25 eV on average, and was usually too wide."}, "notes": ["For the gap with spin–orbit coupling, each band edge is moved as the coupling moves it in r²SCAN.", "Excitons absorb light below this gap: by some tens of meV in a covalent semiconductor, by up to several tenths of an eV in an oxide, and by 1 to 4 eV where molecular ions or separate groups, such as NO₂⁻ or VO₄³⁻, hold them.", "The DFT code gives the quasiparticle levels, and our own scripts extrapolate them in plane waves and k-points and interpolate them onto a denser mesh of k-points."], "structure": {"cell": {"a": 6.908, "c": 5.945}, "sites": [["Ba", "2a", 0, 0, 0], ["La", "4h", 0.1753, 0.6753, 0.5], ["Pt", "2d", 0, 0.5, 0], ["O", "2b", 0, 0, 0.5], ["O", "8k", 0.3586, 0.8586, 0.2464]], "relaxed_in": "r²SCAN", "starting_structure": "a measured one from the Crystallography Open Database"}, "values": {"band_gap_eV": 3.97, "gap_type": "indirect", "valence_top_at": "Z", "conduction_bottom_at": "M", "least_direct_gap_eV": 4.24, "least_direct_gap_at": "M", "numerical_error_eV": 0.12, "quasiparticle_weight_at_valence_top": 0.76, "quasiparticle_weight_at_conduction_bottom": 0.82, "gap_between_the_same_states_in_r²SCAN_eV": 2.71, "gap_between_the_same_states_with_bare_exchange_eV": 11.8, "band_gap_with_spin_orbit_eV": 3.83, "least_direct_gap_with_spin_orbit_eV": 3.97}, "ground_state": {"method": "r²SCAN", "program": "dft", "energy_above_hull_meV_per_atom": 0, "band_gap_eV": 2.71, "band_gap_with_spin_orbit_eV": 2.57, "magnetic_order": "none"}, "notes_on_the_results": {"notes": ["On 16 k-points, with the screening and the empty bands cut off at 100 eV, G₀W₀'s gap is an unconverged 3.53 eV. Extrapolating the mesh, from 8 and 16 points, changes that by +0.01 eV. Extrapolating the basis, by runs with harder PAW files and cutoffs of up to 260 eV on a coarser mesh, and by a remainder that is fitted to higher cutoffs in small cells, changes it by +0.44 eV. The numerical error is about ±0.12 eV, mostly from the basis."]}, "run_times": {"this_property": ["G₀W₀@r²SCAN quasiparticle energies with their ground state, 5 runs (18 atoms): from 21 s (2 k-points, 724 bands, 100 eV screening cutoff) to 74 s (16 k-points, 724 bands, 100 eV screening cutoff) on 4 vCPUs, summing to 3.8 min.", "G₀W₀@r²SCAN quasiparticle energies with their ground state (18 atoms, 2 k-points, 2,780 bands, 260 eV screening cutoff): 59 s on 16 vCPUs (AMD EPYC).", "r²SCAN single point with band energies (18 atoms, 36 k-points, bands at 2 k-points): 13 s on 4 vCPUs (Intel Xeon Platinum 8375C).", "r²SCAN+SOC single point with band energies (18 atoms, 36 k-points, with a search for the band edges over many further k-points): 22 s on 16 vCPUs (AMD EPYC).", "Together these used 38 vCPU-minutes."]}}